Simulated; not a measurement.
{"formula": "BaCa3Ir", "space_group": "P6_3/mmc", "property": "orbital make-up of the electronic states", "method": {"name": "r²SCAN, with Löwdin's projections of the states", "program": "our DFT code", "known_error": "In our tests on 61 crystals, our DFT code and VASP agreed within 0.05 eV on a centre and 1 point on a share nine times in ten, but another choice of orbitals often changes a share by 10 to 60% of itself, and typically moves a centre by 0.1 eV, or by 0.3 for an early metal's d and 0.7 for a metal's p."}, "notes": ["Our DFT code projects the states on free atoms' orbitals, made orthogonal by Löwdin's method, and our own script averages over energy, so counts and shares are approximate.", "The values leave out spin–orbit coupling.", "The remaining notes are on the crystal's structure and ground state.", "r²SCAN can give a metal moments that are too large, or that the real one lacks, and can choose the wrong order."], "caution": "Some of these results are doubtful; see the notes after them.", "values": {"filled_shells": null, "shares_at_the_fermi_level_percent": null}, "structure": {"cell": {"a": 8.315, "c": 6.395}, "sites": [["Ba", "2c", "1/3", "2/3", 0.25], ["Ca", "6h", 0.8415, 0.683, 0.25], ["Ir", "2a", 0, 0, 0]], "relaxed_in": "r²SCAN", "starting_structure": "a calculated one from the Alexandria database"}, "ground_state": {"method": "r²SCAN", "program": "our DFT code", "energy_above_hull_meV_per_atom": 69, "magnetic_order": "ferromagnetic"}, "notes_on_the_results": {"notes": ["A run for this analysis departs from the ground state's: a moment differs by 0.60 μB. So one of the two isn't converged, or they are in different states. For that reason its figures, which follow, don't count as the crystal's values. Filled states per atom, of the shells that this analysis covers, with their centre, and in brackets their mean energies around the 10% and the 90% mark: Ba 5p, 6.0 electrons at −14.71 eV (−14.75 to −14.67); Ir 5d, 8.8 electrons at −1.90 eV (−2.56 to −1.05). Energies are from the Fermi level, and states are counted down to −12 eV, or −17 for Ba 5p. A shell may have gaps between its marks, and a little weight in a distant band can pull either one far out.", "A run for this analysis departs from the ground state's: a moment differs by 0.60 μB. So one of the two isn't converged, or they are in different states. For that reason its figures, which follow, don't count as the crystal's values. States at the Fermi level, per eV and per atom of each element: Ba 5d 1.050, Ca 3d 0.275 and Ir 5d 0.090. So the states there are 40% Ba 5d, 31% Ca 3d, 3% Ir 5d and 25% in other orbitals. The d shells of Ba and Ca are wide enough to take in part of their neighbours' states, so their shares can be too high. All the states, of both spins, per eV and atom: 0.526 at the Fermi level. Below it they average 0.819 over 0.3 eV and 0.817 over 1.5 eV, and above it 0.584 and 0.878. Within 1.5 eV of the Fermi level, and averaged over about 0.1 eV, that density is highest (1.34) at +1.40 eV. It is lowest (0.42) at −1.45 eV."]}, "run_times": {"this_property": ["Our DFT code, r²SCAN single point with density of states, 8 runs (10 atoms, 891-point k-mesh for the density of states, spin-polarised): from 30 s to 76 s (both of those: 150 k-points) on 16 vCPUs, summing to 7.1 min.", "Of these, the runs added for the analysis of the shells (methods run: r²SCAN) used 61 vCPU-minutes.", "Of these, the runs added for the analysis of the Fermi level (methods run: r²SCAN) used 52 vCPU-minutes.", "A calculation may also rest on runs that weren't added for it."]}}